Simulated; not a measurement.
{"material": "amorphous Si₉₀Mg₁₀ oxide", "family": "silicate glasses and oxynitrides", "design": {"base": "Si", "second": "Mg", "second_percent": 10, "third": null, "third_percent": 0, "fourth": null, "fourth_percent": 0, "nitrogen": 0}, "nominal_atomic_percent": {"Mg": 3.45, "O": 65.52, "Si": 31.03}, "method": "One cell of this glass, which learned potentials quenched from the melt and DFT then relaxed. One cell's values scatter about the glass's. Springs kept the hot anions from pairing. So fast a quench leaves more disorder than a real glass has, and the composition may really crystallise or unmix. VASP then calculated the cells in r²SCAN+rVV10 at one k-point, without spin. A cell counts as relaxed if no force is over 0.15 eV/Å. A learned potential proposes how the ions follow a strain or a field, and directions in which it slides are pinned. That can leave one cell's modulus a fifth too high. The moduli are Voigt's averages, an upper bound. Neighbours are counted within 1.32 times the cation's usual distance to its three nearest anions, and their means are over the cations. The mean bond length averages each kind of bond's median. The formation energy is from the elements' crystals and molecules, whose runs had their own cutoff and k-meshes, with no correction. The electrons' responses are plain r²SCAN's. The spectrum is of independent electrons on a finer mesh, with the empty bands raised by HSE06's shift. Tauc's line is fitted where α is 30,000 to 200,000 per cm, and no gap is given where it ends well below the cells' lowest transitions. The index is at 633 nm, from ε∞ in a finite field, with that spectrum's dispersion.", "check_against_measurements": {"summary": "Against measurements on dense films and bulk glasses of oxides and oxynitrides, this method's mean error, and its root-mean-square error in a change, were: density 1% low and 5% (45 cases); Young's modulus 18% low and 21% (29 cases); index 1% high and 3% (34 cases); dielectric constant κ 3% low and 37% (76 cases); Tauc gap 13% low and 23% (31 cases, and 1 with no value). Over amorphous materials of all sorts, they were 1% high and 2% for 50 bond lengths, and 1% high and 13% for 53 coordination numbers. No formation energy or thermal conductivity was compared.", "properties": {"density": {"bar": "met", "least_change_taken_as_resolved": "12%"}, "Young's modulus": {"bar": "missed, with an error in a change of 21% (23% among films), against a bar of 11% and 64% for predicting no change", "least_change_taken_as_resolved": "26%"}, "refractive index": {"bar": "missed, with an error in a change of 4.1% among films, against a bar of 3.5% and 19% for predicting no change", "least_change_taken_as_resolved": "7%"}, "dielectric constant κ": {"bar": "missed, with an error in a change of 37% (45% among films), against a bar of 15% and 90% for predicting no change", "least_change_taken_as_resolved": "57%"}, "Tauc gap": {"bar": "missed, with an error in a change of 23%, against a bar of 9% and 39% for predicting no change", "least_change_taken_as_resolved": "26%"}, "mean bond length": {"bar": "missed, with an error in a change of 2.7% among films, against a bar of 2% and 22% for predicting no change", "least_change_taken_as_resolved": "4%"}, "mean coordination number": {"bar": "missed, with an error in a change of 13% (15% among films), against a bar of 10% and 69% for predicting no change", "least_change_taken_as_resolved": "17%"}}}, "atoms_in_the_cell": {"Mg": 3, "O": 65, "Si": 31}, "density_g_per_cm3": 2.37, "youngs_modulus_gpa": 83.199, "mean_coordination": 4.088, "mean_bond_length_angstrom": 1.666, "formation_energy_ev_per_atom": -2.98, "bulk_modulus_gpa": 45.909, "shear_modulus_gpa": 34.725, "failures": [], "structure_from_the_learned_potential": {"cubic_cell_side_angstrom": 11.183, "positions_angstrom": {"Mg": [[4.717, 8.673, 3.098], [4.113, 5.928, 3.034], [0.371, 4.807, 7.301]], "O": [[3.114, 7.693, 2.552], [9.528, 6.209, 0.945], [7.243, 8.799, 4.221], [4.275, 10.145, 10.29], [0.106, 4.293, 1.431], [1.361, 9.128, 1.073], [0.055, 0.177, 1.006], [6.517, 10.524, 0.292], [7.504, 0.174, 4.781], [2.593, 3.151, 5.659], [7.047, 6.157, 0.236], [4.998, 1.402, 9.686], [4.15, 1.36, 7.15], [1.968, 10.361, 7.968], [4.549, 5.67, 0.977], [4.934, 7.783, 5.141], [2.416, 6.949, 0.09], [8.743, 9.87, 7.901], [8.084, 10.553, 2.349], [3.497, 3.672, 8.02], [10.241, 2.241, 10.794], [4.396, 6.14, 7.177], [2.74, 8.205, 6.666], [2.168, 4.538, 3.033], [9.733, 9.077, 5.586], [5.91, 2.274, 4.909], [10.894, 3.957, 8.796], [3.905, 0.903, 0.918], [3.918, 5.575, 9.646], [11.045, 9.7, 3.197], [6.264, 2.775, 7.839], [2.446, 0.821, 9.981], [0.27, 7.425, 4.669], [10.137, 5.525, 3.426], [8.722, 2.483, 8.67], [2.497, 4.299, 0.383], [5.836, 3.085, 2.416], [7.56, 1.634, 1.036], [5.374, 8.128, 0.284], [1.778, 2.239, 1.795], [9.938, 5.626, 6.036], [6.568, 9.112, 9.3], [7.353, 6.611, 5.67], [1.907, 5.757, 7.787], [2.104, 11.034, 2.653], [5.783, 7.014, 2.619], [0.015, 0.252, 9.432], [0.674, 6.821, 2.001], [8.96, 7.334, 7.594], [3.02, 6.097, 4.931], [3.784, 1.734, 3.413], [4.258, 4.227, 4.148], [1.075, 9.776, 5.504], [7.963, 4.739, 7.42], [0.9, 4.84, 5.211], [8.136, 2.388, 3.507], [6.57, 8.932, 6.758], [0.091, 8.611, 7.623], [9.025, 11.045, 10.999], [5.517, 10.382, 3.168], [8.236, 2.406, 6.117], [1.601, 1.748, 7.676], [8.063, 4.174, 1.627], [6.451, 0.146, 7.852], [8.784, 4.446, 10.313]], "Si": [[7.411, 2.808, 2.122], [9.75, 3.307, 9.643], [2.536, 4.49, 4.681], [2.955, 2.471, 7.095], [7.463, 1.785, 4.853], [10.447, 0.639, 10.838], [1.626, 3.816, 1.656], [1.493, 9.201, 6.972], [11.09, 9.021, 4.666], [9.697, 8.749, 7.204], [7.105, 9.853, 7.965], [1.466, 0.509, 8.745], [8.485, 6.068, 6.697], [1.933, 7.674, 1.457], [3.71, 7.068, 6.05], [3.362, 5.288, 8.157], [7.822, 0.043, 0.892], [0.794, 10.325, 1.994], [7.805, 3.111, 7.516], [3.925, 0.532, 10.533], [6.569, 8.017, 5.449], [7.043, 10.311, 3.602], [5.701, 9.453, 10.611], [3.3, 5.614, 11.101], [8.344, 5.225, 0.44], [5.463, 1.409, 8.13], [10.932, 5.901, 4.757], [5.802, 6.764, 1.04], [10.7, 5.724, 1.916], [2.93, 1.161, 2.182], [4.937, 2.808, 3.739]]}}, "structure_relaxed_by_dft": {"cubic_cell_side_angstrom": 11.16, "positions_angstrom": {"Mg": [[4.705, 8.668, 3.09], [4.097, 5.927, 3.044], [0.379, 4.802, 7.28]], "O": [[3.11, 7.683, 2.544], [9.504, 6.213, 0.93], [7.242, 8.769, 4.19], [4.24, 10.123, 10.264], [0.087, 4.279, 1.438], [1.351, 9.115, 1.061], [0.044, 0.181, 1.011], [6.489, 10.497, 0.274], [7.507, 0.163, 4.776], [2.583, 3.143, 5.648], [7.018, 6.14, 0.225], [4.991, 1.403, 9.679], [4.139, 1.342, 7.14], [1.981, 10.341, 7.973], [4.528, 5.652, 0.987], [4.929, 7.763, 5.121], [2.416, 6.938, 0.079], [8.726, 9.855, 7.91], [8.072, 10.529, 2.331], [3.493, 3.653, 8.009], [10.217, 2.243, 10.787], [4.412, 6.114, 7.15], [2.752, 8.194, 6.662], [2.181, 4.533, 3.011], [9.704, 9.054, 5.589], [5.907, 2.263, 4.903], [10.894, 3.943, 8.777], [3.903, 0.892, 0.933], [3.929, 5.562, 9.623], [11.013, 9.679, 3.198], [6.252, 2.773, 7.828], [2.432, 0.846, 9.974], [0.279, 7.414, 4.669], [10.097, 5.527, 3.42], [8.715, 2.468, 8.657], [2.47, 4.288, 0.36], [5.821, 3.085, 2.411], [7.526, 1.629, 1.021], [5.341, 8.107, 0.283], [1.772, 2.229, 1.79], [9.926, 5.623, 6.035], [6.527, 9.075, 9.265], [7.349, 6.589, 5.651], [1.924, 5.75, 7.748], [2.095, 11.003, 2.66], [5.772, 7.002, 2.62], [0.007, 0.253, 9.413], [0.679, 6.8, 1.996], [8.936, 7.32, 7.599], [3.012, 6.09, 4.915], [3.77, 1.737, 3.422], [4.258, 4.226, 4.155], [1.07, 9.768, 5.51], [7.951, 4.727, 7.417], [0.899, 4.827, 5.188], [8.124, 2.377, 3.488], [6.573, 8.918, 6.723], [0.096, 8.597, 7.621], [8.997, 11.018, 10.961], [5.512, 10.373, 3.163], [8.231, 2.404, 6.105], [1.588, 1.74, 7.655], [8.053, 4.169, 1.611], [6.442, 0.147, 7.839], [8.771, 4.448, 10.275]], "Si": [[7.394, 2.805, 2.107], [9.742, 3.301, 9.625], [2.531, 4.478, 4.667], [2.945, 2.455, 7.079], [7.462, 1.775, 4.841], [10.418, 0.639, 10.817], [1.614, 3.805, 1.646], [1.503, 9.185, 6.974], [11.064, 9.008, 4.671], [9.678, 8.734, 7.21], [7.088, 9.83, 7.946], [1.46, 0.514, 8.735], [8.471, 6.056, 6.695], [1.93, 7.663, 1.447], [3.707, 7.051, 6.037], [3.376, 5.271, 8.133], [7.795, 0.039, 0.875], [0.782, 10.304, 1.995], [7.795, 3.101, 7.507], [3.91, 0.537, 10.521], [6.564, 7.994, 5.42], [7.041, 10.287, 3.59], [5.666, 9.425, 10.579], [3.293, 5.597, 11.071], [8.325, 5.222, 0.425], [5.45, 1.406, 8.119], [10.909, 5.893, 4.746], [5.78, 6.748, 1.04], [10.668, 5.72, 1.91], [2.921, 1.154, 2.192], [4.931, 2.806, 3.74]]}}, "run_times": ["melt and quench on the learned potential PET-MAD-S 1.6, 4 runs (99 to 101 atoms): 3,915 to 6,703 s each on 4 vCPUs (AMD EPYC, Intel Xeon).", "r²SCAN+rVV10 relaxation in VASP, 6 runs (99 to 101 atoms): 216 to 407 s each on 16 vCPUs (AMD EPYC, Intel Xeon).", "r²SCAN response to a field in VASP, 4 runs (99 to 101 atoms): 1,406 to 1,574 s each on 16 vCPUs (AMD EPYC).", "r²SCAN+rVV10 force constants in VASP, 4 runs (99 to 101 atoms): 446 to 697 s each on 16 vCPUs (AMD EPYC, Intel Xeon).", "r²SCAN+rVV10 elastic constants in VASP, 6 runs (99 to 101 atoms): 618 to 1,498 s each on 16 vCPUs (AMD EPYC, Intel Xeon).", "HSE06 levels in VASP, 4 runs (99 to 101 atoms): 126 to 330 s each on 16 vCPUs (AMD EPYC, Intel Xeon).", "r²SCAN optical spectrum in VASP, 4 runs (99 to 101 atoms): 366 to 690 s each on 16 vCPUs (AMD EPYC).", "melt and quench on the learned potential PET-MAD-S 1.6 (with VASP's single points, to correct its pressure), 2 runs (99 to 101 atoms): 9,168 to 9,471 s each on 4 vCPUs (AMD EPYC).", "r²SCAN response to a field in VASP (again, by damped steps, as the Born charges had missed their sum rule), 2 runs (99 to 101 atoms): 947 to 2,259 s each on 16 vCPUs (AMD EPYC, Intel Xeon)."]}